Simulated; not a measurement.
{"formula": "Pb2Cu(OH)2Cl3", "space_group": "I4_1/acd", "property": "effective masses", "method": {"name": "r²SCAN+rVV10 without spin–orbit coupling or phonons, as the bare bands' conductivity masses, averaged over each edge's carriers at 300 K", "program": "The DFT code and BoltzTraP2 26.3.1", "known_error": "Without spin–orbit coupling, masses in compounds of Tl, Pb, Bi, Po or At can be far off, and in our tests on two lead chalcogenides were about four times the measured ones or more."}, "notes": ["A carrier's mass is the harmonic mean over directions.", "The distance to the next band is the least at one k-point, among the states within 0.1 eV of the edge.", "Spin–orbit coupling on its heavy atoms can change the masses markedly.", "The remaining notes are on the crystal's structure and ground state.", "r²SCAN binds monovalent Cu in halides too weakly against divalent Cu and the metal, by 0.3 to 0.5 eV for each Cu atom in our tests against measurement. So it makes the real CuCl, CuBr and CuI unstable, and halides with less Cu too stable.", "r²SCAN+rVV10 puts Cu's and Ag's filled d levels too high, so such a compound's gap is typically 1 to 2 eV too narrow, and can close.", "With spin–orbit coupling a gap in r²SCAN+rVV10 is usually too narrow, so it needn't be nearer the real one than the gap without."], "caution": "The crystal's structure or ground state is in some doubt; see the notes after the results.", "structure": {"origin_choice": 2, "cell": {"a": 13.675, "c": 15.205}, "sites": [["Pb", "32g", 0.099, 0.1491, 0.4613], ["Cu", "16f", 0.3338, 0.5838, 0.125], ["O", "32g", 0.0705, 0.1796, 0.9432], ["H", "32g", 0.1138, 0.1382, 0.9775], ["Cl", "16e", 0.22, 0, 0.25], ["Cl", "32g", 0.0017, 0.0467, 0.1218]], "relaxed_in": "r²SCAN+rVV10", "starting_structure": "a measured one from the Crystallography Open Database"}, "values": {"electron_mass_mₑ": 0.81, "electron_masses_by_direction_mₑ": {"in the ab plane": 0.93, "along c": 0.64}, "electron_density_of_states_mass_mₑ": 0.79, "effective_density_of_conduction_states_at_300_K_per_cm3": 1.7e+19, "conduction_bottom_at": "Γ", "distance_to_the_next_conduction_band_eV": 0.3, "hole_mass_mₑ": 2.8, "hole_masses_by_direction_mₑ": {"in the ab plane": 15, "along c": 1.1}, "hole_density_of_states_mass_mₑ": 3.9, "effective_density_of_valence_states_at_300_K_per_cm3": 1.9e+20, "valence_top_at": "Γ", "distance_to_the_next_valence_band_eV": 0.0}, "ground_state": {"method": "r²SCAN+rVV10", "program": "dft", "energy_above_hull_meV_per_atom": 13, "magnetic_order": "none"}, "notes_on_the_results": {"notes": ["The remaining notes are on the crystal's structure and ground state.", "The ground state's band edges weren't searched for again with spin–orbit coupling, so its gap with that may be too wide."]}, "run_times": {"this_property": ["r²SCAN+rVV10 single point with band energies, 5 runs (80 atoms, 2×2×2 k-mesh): from 47 s (bands at 9 k-points) to 6.6 min (bands at 320 k-points) on 16 vCPUs (Intel Xeon), summing to 23 min.", "BoltzTraP2, band interpolation and Boltzmann transport (80 atoms, 22 bands, 226 irreducible k-points): 4 s on 4 vCPUs (AMD EPYC).", "Together these used 6.1 vCPU-hours."]}}